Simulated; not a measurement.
{"material": "amorphous Ga₀.₆Sr₀.₄O₁.₃ on 4H-SiC", "family": "amorphous insulators on GaN and silicon carbide", "design": {"channel": "4H-SiC", "host": "Ga", "guest": "Sr", "share": 0.4, "nitrogen": 0}, "what": "one periodic stack of amorphous Ga₀.₆Sr₀.₄O₁.₃ and 4H-SiC(0001), with two interfaces", "formula": "Ga28Sr19C120H24O73Si120", "method": "Quenched from the melt with the learned potential PET-MAD, and partly relaxed in r²SCAN with the channel's inner planes held. The barriers use this stack's line-up, HSE06 edges for the channel, and dielectric-dependent PBE0 edges for the vibrating glass. The channel is two mirrored halves, whose backs are capped with hydrogen and face each other across a gap.", "check_against_measurements": {"summary": "Barriers for holes were compared with 18 photoemission values from three groups, mostly of simple oxides on GaN. A change of insulator within one group's values was 0.63 eV off, against 1.03 eV for predicting no change, but among the metal oxides alone it was hardly better than predicting no change. Barriers for electrons failed the same check (1.6 eV off, no better than no change), and oxynitrides, the interface's own dipole and the other properties are unchecked.", "properties": {"barrier for holes": {"bar": "missed, with an error in a change of 0.63 eV, where 0.5 was allowed and predicting no change gives 1.03", "least_change_taken_as_resolved": "0.65 eV"}}, "failed": {"barrier for electrons": "an error in a change of 1.63 eV, against a bar of 0.50 and 1.60 for predicting no change"}}, "known_limit": "Against 12 measured cases on GaN and SiC, ten of this method's conduction edges were within about 0.8 eV, as often high as low. MgO's was about 3 eV too low, and that of an oxide of Al and Ti 1.5 eV too high. So a change in the barrier for electrons between insulators was no better than predicting none.", "caveats": ["By our own rule, a cell is partly crystallised if its cations' strongest Bragg peak is over half a perfect crystal's. Glassy ones have 0.15 to 0.4 of it, and some lie between.", "The hybrid's gaps of these glasses can miss those of real films by about 2 eV either way. Silica's is 9.9 eV against a measured 8.9 (Afanas'ev and Stesmans, 2000), and MgO's barriers on GaN are 2.3 eV for holes and 0.1 for electrons, against a measured 1.2 and 2.8 (Supardan and colleagues, 2019)."], "quench_ps": 13.8, "partly_crystallised": false, "strongest_bragg_peak_of_the_cations": 0.208, "barriers_ev": {"electrons": -0.691, "holes": 2.565}, "r2scan_gap_at_one_k_point_ev": 1.651, "largest_force_left_ev_angstrom": 0.355, "structure_from_learned_potential": {"lattice_angstrom": [[9.228, 5.328, 0.0], [-9.228, 5.328, 0.0], [0.0, 0.0, 48.529]], "sites_fractional": [["Si", 0.9969, 0.5003, 0.5631], ["Si", 0.166, 0.8325, 0.5638], ["Si", 1.0, 0.001, 0.5655], ["Si", 0.1666, 0.3351, 0.565], ["Si", 0.3311, 0.6663, 0.5645], ["Si", 0.3334, 0.1688, 0.564], ["Si", 0.4976, 0.5026, 0.5642], ["Si", 0.666, 0.8352, 0.565], ["Si", 0.499, 0.0012, 0.5652], ["Si", 0.6667, 0.3372, 0.5647], ["Si", 0.8334, 0.6679, 0.5652], ["Si", 0.8364, 0.1696, 0.5666], ["C", 0.1659, 0.6669, 0.5513], ["C", 0.3335, 0.0011, 0.5516], ["C", 0.1654, 0.1673, 0.552], ["C", 0.3317, 0.5008, 0.5515], ["C", 0.4991, 0.8345, 0.5517], ["C", 0.4991, 0.3352, 0.5515], ["C", 0.6671, 0.669, 0.552], ["C", 0.834, 0.002, 0.5529], ["C", 0.6679, 0.1685, 0.5532], ["C", 0.8316, 0.5022, 0.551], ["C", 0.999, 0.8344, 0.552], ["C", 0.9993, 0.3332, 0.5515], ["Si", 0.1667, 0.6668, 0.5126], ["Si", 0.3335, 0.0001, 0.5128], ["Si", 0.1661, 0.1667, 0.513], ["Si", 0.3329, 0.5, 0.5128], ["Si", 0.4998, 0.8335, 0.5129], ["Si", 0.4998, 0.3336, 0.5128], ["Si", 0.6669, 0.6671, 0.513], ["Si", 0.8337, 0.0006, 0.5134], ["Si", 0.6672, 0.167, 0.5135], ["Si", 0.8327, 0.5004, 0.5126], ["Si", 0.9994, 0.8334, 0.513], ["Si", 0.9996, 0.3327, 0.5129], ["C", 0.1667, 0.5, 0.5], ["C", 0.3333, 0.8333, 0.5], ["C", 0.1667, 1.0, 0.5], ["C", 0.3333, 0.3333, 0.5], ["C", 0.5, 0.6667, 0.5], ["C", 0.5, 0.1667, 0.5], ["C", 0.6667, 0.5, 0.5], ["C", 0.8333, 0.8333, 0.5], ["C", 0.6667, 1.0, 0.5], ["C", 0.8333, 0.3333, 0.5], ["C", 0.0, 0.6667, 0.5], ["C", 0.0, 0.1667, 0.5], ["Si", 0.1667, 0.5, 0.4609], ["Si", 0.3333, 0.8333, 0.4609], ["Si", 0.1667, 1.0, 0.4609], ["Si", 0.3333, 0.3333, 0.4609], ["Si", 0.5, 0.6667, 0.4609], ["Si", 0.5, 0.1667, 0.4609], ["Si", 0.6667, 0.5, 0.4609], ["Si", 0.8333, 0.8333, 0.4609], ["Si", 0.6667, 1.0, 0.4609], ["Si", 0.8333, 0.3333, 0.4609], ["Si", 0.0, 0.6667, 0.4609], ["Si", 0.0, 0.1667, 0.4609], ["C", 0.1667, 0.6667, 0.4479], ["C", 0.3333, 0.0, 0.4479], ["C", 0.1667, 0.1667, 0.4479], ["C", 0.3333, 0.5, 0.4479], ["C", 0.5, 0.8333, 0.4479], ["C", 0.5, 0.3333, 0.4479], ["C", 0.6667, 0.6667, 0.4479], ["C", 0.8333, 0.0, 0.4479], ["C", 0.6667, 0.1667, 0.4479], ["C", 0.8333, 0.5, 0.4479], ["C", 0.0, 0.8333, 0.4479], ["C", 0.0, 0.3333, 0.4479], ["Si", 0.1667, 0.6667, 0.409], ["Si", 0.3333, 0.0, 0.409], ["Si", 0.1667, 0.1667, 0.409], ["Si", 0.3333, 0.5, 0.409], ["Si", 0.5, 0.8333, 0.409], ["Si", 0.5, 0.3333, 0.409], ["Si", 0.6667, 0.6667, 0.409], ["Si", 0.8333, 0.0, 0.409], ["Si", 0.6667, 0.1667, 0.409], ["Si", 0.8333, 0.5, 0.409], ["Si", 0.0, 0.8333, 0.409], ["Si", 0.0, 0.3333, 0.409], ["C", 1.0, 0.5, 0.3962], ["C", 0.1667, 0.8333, 0.3962], ["C", 0.0, 0.0, 0.3962], ["C", 0.1667, 0.3333, 0.3962], ["C", 0.3333, 0.6667, 0.3962], ["C", 0.3333, 0.1667, 0.3962], ["C", 0.5, 0.5, 0.3962], ["C", 0.6667, 0.8333, 0.3962], ["C", 0.5, 1.0, 0.3962], ["C", 0.6667, 0.3333, 0.3962], ["C", 0.8333, 0.6667, 0.3962], ["C", 0.8333, 0.1667, 0.3962], ["Si", 1.0, 0.5, 0.3572], ["Si", 0.1667, 0.8333, 0.3572], ["Si", 0.0, 0.0, 0.3572], ["Si", 0.1667, 0.3333, 0.3572], ["Si", 0.3333, 0.6667, 0.3572], ["Si", 0.3333, 0.1667, 0.3572], ["Si", 0.5, 0.5, 0.3572], ["Si", 0.6667, 0.8333, 0.3572], ["Si", 0.5, 1.0, 0.3572], ["Si", 0.6667, 0.3333, 0.3572], ["Si", 0.8333, 0.6667, 0.3572], ["Si", 0.8333, 0.1667, 0.3572], ["C", 0.1667, 0.6667, 0.3442], ["C", 0.3333, 0.0, 0.3442], ["C", 0.1667, 0.1667, 0.3442], ["C", 0.3333, 0.5, 0.3442], ["C", 0.5, 0.8333, 0.3442], ["C", 0.5, 0.3333, 0.3442], ["C", 0.6667, 0.6667, 0.3442], ["C", 0.8333, 0.0, 0.3442], ["C", 0.6667, 0.1667, 0.3442], ["C", 0.8333, 0.5, 0.3442], ["C", 0.0, 0.8333, 0.3442], ["C", 0.0, 0.3333, 0.3442], ["H", 0.1667, 0.6667, 0.3221], ["H", 0.3333, 0.0, 0.3221], ["H", 0.1667, 0.1667, 0.3221], ["H", 0.3333, 0.5, 0.3221], ["H", 0.5, 0.8333, 0.3221], ["H", 0.5, 0.3333, 0.3221], ["H", 0.6667, 0.6667, 0.3221], ["H", 0.8333, 0.0, 0.3221], ["H", 0.6667, 0.1667, 0.3221], ["H", 0.8333, 0.5, 0.3221], ["H", 0.0, 0.8333, 0.3221], ["H", 0.0, 0.3333, 0.3221], ["Si", 0.9941, 0.4942, 0.9989], ["Si", 0.1653, 0.839, 0.9985], ["Si", 0.9999, 0.0007, 0.0006], ["Si", 0.1632, 0.33, 1.0], ["Si", 0.3293, 0.6667, 0.9958], ["Si", 0.3353, 0.1703, 0.002], ["Si", 0.501, 0.5012, 0.9988], ["Si", 0.6671, 0.8293, 0.999], ["Si", 0.4983, 0.0001, 0.0009], ["Si", 0.6659, 0.3328, 0.0013], ["Si", 0.8361, 0.6659, 0.9997], ["Si", 0.8307, 0.1604, 0.0015], ["C", 0.1631, 0.6668, 0.0104], ["C", 0.3319, 0.0004, 0.0135], ["C", 0.1663, 0.1666, 0.0137], ["C", 0.3322, 0.5004, 0.0111], ["C", 0.4988, 0.8307, 0.0113], ["C", 0.5012, 0.3365, 0.0134], ["C", 0.6675, 0.6649, 0.0126], ["C", 0.8314, 0.9955, 0.0132], ["C", 0.6664, 0.1657, 0.0138], ["C", 0.833, 0.4992, 0.0132], ["C", 0.9993, 0.8339, 0.0129], ["C", 0.9977, 0.3309, 0.0131], ["Si", 0.1662, 0.6668, 0.0506], ["Si", 0.3326, 0.9995, 0.0521], ["Si", 0.1666, 0.1667, 0.0522], ["Si", 0.3333, 0.5006, 0.0509], ["Si", 0.4995, 0.8322, 0.051], ["Si", 0.5003, 0.3345, 0.0521], ["Si", 0.6667, 0.6663, 0.0516], ["Si", 0.8327, 0.9987, 0.0521], ["Si", 0.6667, 0.1665, 0.0523], ["Si", 0.8336, 0.5001, 0.0519], ["Si", 0.0, 0.8333, 0.0517], ["Si", 0.9998, 0.3334, 0.0519], ["C", 0.1667, 0.5, 0.0647], ["C", 0.3333, 0.8333, 0.0647], ["C", 0.1667, 1.0, 0.0647], ["C", 0.3333, 0.3333, 0.0647], ["C", 0.5, 0.6667, 0.0647], ["C", 0.5, 0.1667, 0.0647], ["C", 0.6667, 0.5, 0.0647], ["C", 0.8333, 0.8333, 0.0647], ["C", 0.6667, 1.0, 0.0647], ["C", 0.8333, 0.3333, 0.0647], ["C", 0.0, 0.6667, 0.0647], ["C", 0.0, 0.1667, 0.0647], ["Si", 0.1667, 0.5, 0.1038], ["Si", 0.3333, 0.8333, 0.1038], ["Si", 0.1667, 1.0, 0.1038], ["Si", 0.3333, 0.3333, 0.1038], ["Si", 0.5, 0.6667, 0.1038], ["Si", 0.5, 0.1667, 0.1038], ["Si", 0.6667, 0.5, 0.1038], ["Si", 0.8333, 0.8333, 0.1038], ["Si", 0.6667, 1.0, 0.1038], ["Si", 0.8333, 0.3333, 0.1038], ["Si", 0.0, 0.6667, 0.1038], ["Si", 0.0, 0.1667, 0.1038], ["C", 0.1667, 0.6667, 0.1168], ["C", 0.3333, 0.0, 0.1168], ["C", 0.1667, 0.1667, 0.1168], ["C", 0.3333, 0.5, 0.1168], ["C", 0.5, 0.8333, 0.1168], ["C", 0.5, 0.3333, 0.1168], ["C", 0.6667, 0.6667, 0.1168], ["C", 0.8333, 0.0, 0.1168], ["C", 0.6667, 0.1667, 0.1168], ["C", 0.8333, 0.5, 0.1168], ["C", 0.0, 0.8333, 0.1168], ["C", 0.0, 0.3333, 0.1168], ["Si", 0.1667, 0.6667, 0.1557], ["Si", 0.3333, 0.0, 0.1557], ["Si", 0.1667, 0.1667, 0.1557], ["Si", 0.3333, 0.5, 0.1557], ["Si", 0.5, 0.8333, 0.1557], ["Si", 0.5, 0.3333, 0.1557], ["Si", 0.6667, 0.6667, 0.1557], ["Si", 0.8333, 0.0, 0.1557], ["Si", 0.6667, 0.1667, 0.1557], ["Si", 0.8333, 0.5, 0.1557], ["Si", 0.0, 0.8333, 0.1557], ["Si", 0.0, 0.3333, 0.1557], ["C", 1.0, 0.5, 0.1685], ["C", 0.1667, 0.8333, 0.1685], ["C", 0.0, 0.0, 0.1685], ["C", 0.1667, 0.3333, 0.1685], ["C", 0.3333, 0.6667, 0.1685], ["C", 0.3333, 0.1667, 0.1685], ["C", 0.5, 0.5, 0.1685], ["C", 0.6667, 0.8333, 0.1685], ["C", 0.5, 1.0, 0.1685], ["C", 0.6667, 0.3333, 0.1685], ["C", 0.8333, 0.6667, 0.1685], ["C", 0.8333, 0.1667, 0.1685], ["Si", 1.0, 0.5, 0.2075], ["Si", 0.1667, 0.8333, 0.2075], ["Si", 0.0, 0.0, 0.2075], ["Si", 0.1667, 0.3333, 0.2075], ["Si", 0.3333, 0.6667, 0.2075], ["Si", 0.3333, 0.1667, 0.2075], ["Si", 0.5, 0.5, 0.2075], ["Si", 0.6667, 0.8333, 0.2075], ["Si", 0.5, 1.0, 0.2075], ["Si", 0.6667, 0.3333, 0.2075], ["Si", 0.8333, 0.6667, 0.2075], ["Si", 0.8333, 0.1667, 0.2075], ["C", 0.1667, 0.6667, 0.2205], ["C", 0.3333, 0.0, 0.2205], ["C", 0.1667, 0.1667, 0.2205], ["C", 0.3333, 0.5, 0.2205], ["C", 0.5, 0.8333, 0.2205], ["C", 0.5, 0.3333, 0.2205], ["C", 0.6667, 0.6667, 0.2205], ["C", 0.8333, 0.0, 0.2205], ["C", 0.6667, 0.1667, 0.2205], ["C", 0.8333, 0.5, 0.2205], ["C", 0.0, 0.8333, 0.2205], ["C", 0.0, 0.3333, 0.2205], ["H", 0.1667, 0.6667, 0.2426], ["H", 0.3333, 0.0, 0.2426], ["H", 0.1667, 0.1667, 0.2426], ["H", 0.3333, 0.5, 0.2426], ["H", 0.5, 0.8333, 0.2426], ["H", 0.5, 0.3333, 0.2426], ["H", 0.6667, 0.6667, 0.2426], ["H", 0.8333, 0.0, 0.2426], ["H", 0.6667, 0.1667, 0.2426], ["H", 0.8333, 0.5, 0.2426], ["H", 0.0, 0.8333, 0.2426], ["H", 0.0, 0.3333, 0.2426], ["O", 0.8552, 0.1793, 0.6007], ["Sr", 0.581, 0.6624, 0.8124], ["O", 0.6944, 0.2314, 0.7747], ["Ga", 0.0092, 0.3519, 0.6149], ["O", 0.1169, 0.1125, 0.92], ["O", 0.363, 0.2141, 0.8458], ["Sr", 0.8261, 0.9674, 0.6382], ["Ga", 0.8307, 0.6743, 0.8783], ["O", 0.0224, 0.5072, 0.7913], ["Ga", 0.4923, 0.8317, 0.614], ["Sr", 0.2187, 0.1214, 0.7405], ["O", 0.0103, 0.0151, 0.9668], ["Ga", 0.8232, 0.2986, 0.948], ["Ga", 0.3255, 0.54, 0.7185], ["O", 0.9706, 0.4723, 0.9651], ["Sr", 0.0432, 0.6563, 0.635], ["O", 0.5562, 0.4197, 0.7898], ["Ga", 0.4989, 0.1618, 0.947], ["Sr", 0.921, 0.3502, 0.7475], ["Ga", 0.4625, 0.8217, 0.7535], ["O", 0.3263, 0.1601, 0.5978], ["O", 0.4508, 0.7564, 0.8439], ["O", 0.3438, 0.0537, 0.9234], ["Ga", 0.6863, 0.6613, 0.9487], ["O", 0.318, 0.6921, 0.7754], ["Ga", 0.7933, 0.2418, 0.687], ["O", 0.3214, 0.6661, 0.9625], ["O", 0.6343, 0.1411, 0.6662], ["O", 0.6606, 0.8428, 0.5988], ["Sr", 0.3102, 0.4764, 0.9328], ["O", 0.9163, 0.1675, 0.6794], ["Sr", 0.4426, 0.9073, 0.6851], ["O", 0.1601, 0.8609, 0.9649], ["Ga", 0.0555, 0.6149, 0.7105], ["O", 0.0816, 0.4522, 0.6458], ["O", 0.0074, 0.9985, 0.5999], ["O", 0.1773, 0.8305, 0.8007], ["O", 0.9243, 0.1891, 0.7894], ["O", 0.0794, 0.1908, 0.8434], ["O", 0.4936, 0.7891, 0.6495], ["O", 0.6592, 0.1963, 0.9253], ["O", 0.5083, 0.2825, 0.7321], ["O", 0.514, 0.512, 0.9644], ["O", 0.6629, 0.3235, 0.9675], ["O", 0.4165, 0.9798, 0.7528], ["Sr", 0.0765, 0.6658, 0.9306], ["Sr", 0.0114, 0.9392, 0.8117], ["Ga", 0.0988, 0.2446, 0.6958], ["O", 0.8973, 0.7952, 0.6644], ["Sr", 0.3364, 0.5033, 0.6389], ["O", 0.3353, 0.6716, 0.5983], ["Sr", 0.7783, 0.4365, 0.8071], ["O", 0.5971, 0.4538, 0.6484], ["Ga", 0.3995, 0.7909, 0.8791], ["O", 0.878, 0.4466, 0.6982], ["O", 0.276, 0.4132, 0.6887], ["O", 0.8909, 0.5475, 0.8882], ["O", 0.951, 0.2787, 0.9217], ["O", 0.9001, 0.3525, 0.8408], ["O", 0.2231, 0.9841, 0.6478], ["O", 0.707, 0.1431, 0.7213], ["Ga", 0.6588, 0.5113, 0.6141], ["Ga", 0.1901, 0.0369, 0.9465], ["O", 0.8311, 0.6878, 0.7969], ["O", 0.1647, 0.3419, 0.5986], ["Ga", 0.0837, 0.9108, 0.6762], ["O", 0.0131, 0.6697, 0.7458], ["O", 0.4967, 0.0102, 0.9676], ["O", 0.6628, 0.3497, 0.5981], ["O", 0.7514, 0.0263, 0.8273], ["Ga", 0.5454, 0.4476, 0.752], ["O", 0.2957, 0.1247, 0.7885], ["Sr", 0.8359, 0.9916, 0.7305], ["O", 0.6463, 0.9102, 0.7688], ["Sr", 0.1926, 0.4165, 0.7809], ["O", 0.1153, 0.0722, 0.695], ["O", 0.1618, 0.8338, 0.5975], ["O", 0.4992, 0.507, 0.5978], ["Sr", 0.7247, 0.561, 0.689], ["O", 0.7104, 0.6098, 0.7387], ["O", 0.6629, 0.6219, 0.857], ["Ga", 0.3533, 0.9858, 0.7909], ["O", 0.143, 0.773, 0.6877], ["O", 0.6957, 0.6541, 0.9107], ["O", 0.38, 0.4589, 0.747], ["O", 0.4728, 0.711, 0.9035], ["O", 0.1511, 0.3167, 0.9664], ["Ga", 0.5369, 0.6019, 0.8845], ["O", 0.6757, 0.8184, 0.9649], ["Ga", 0.1371, 0.6814, 0.7757], ["Sr", 0.7855, 0.2836, 0.8842], ["Sr", 0.5051, 0.19, 0.634], ["O", 0.9767, 0.9199, 0.7568], ["O", 0.8399, 0.6643, 0.9657], ["Sr", 0.2284, 0.0174, 0.8805], ["O", 0.8294, 0.1474, 0.9674], ["Ga", 0.0122, 0.17, 0.943], ["O", 0.8279, 0.6601, 0.5993], ["O", 0.2209, 0.7573, 0.8861], ["O", 0.1553, 0.5376, 0.727], ["O", 0.3388, 0.4227, 0.8187], ["O", 0.99, 0.4955, 0.5963], ["Ga", 0.171, 0.9979, 0.6131], ["O", 0.3542, 0.4365, 0.8831], ["O", 0.4962, 0.9945, 0.5993], ["O", 0.059, 0.2312, 0.7335], ["O", 0.3455, 0.1811, 0.9681], ["O", 0.9881, 0.8173, 0.8596], ["O", 0.5182, 0.0298, 0.8101], ["Ga", 0.8767, 0.7235, 0.7602], ["Ga", 0.5785, 0.1668, 0.7436], ["Ga", 0.712, 0.0767, 0.7904], ["O", 0.5404, 0.9946, 0.8765], ["Ga", 0.9351, 0.2136, 0.828], ["O", 0.4593, 0.744, 0.7189], ["Sr", 0.0743, 0.638, 0.8469], ["Ga", 0.5648, 0.9573, 0.8407], ["Sr", 0.5906, 0.9322, 0.932], ["Ga", 0.3993, 0.2859, 0.8101], ["Ga", 0.27, 0.3248, 0.8527]]}, "structure_after_r2scan": {"lattice_angstrom": [[9.228, 5.328, 0.0], [-9.228, 5.328, 0.0], [0.0, 0.0, 48.529]], "sites_fractional": [["Si", 0.9976, 0.5006, 0.5636], ["Si", 0.1661, 0.8317, 0.5631], ["Si", 0.9999, 0.0, 0.5655], ["Si", 0.1672, 0.3335, 0.5648], ["Si", 0.3292, 0.6638, 0.5641], ["Si", 0.3341, 0.1671, 0.5648], ["Si", 0.4989, 0.501, 0.5648], ["Si", 0.6652, 0.8334, 0.5657], ["Si", 0.4986, 0.9993, 0.565], ["Si", 0.6672, 0.3354, 0.5644], ["Si", 0.8336, 0.6677, 0.5653], ["Si", 0.8358, 0.1687, 0.5662], ["C", 0.1653, 0.6656, 0.551], ["C", 0.334, 0.0007, 0.5515], ["C", 0.1664, 0.1663, 0.5523], ["C", 0.3328, 0.4994, 0.5518], ["C", 0.4987, 0.8325, 0.5521], ["C", 0.4992, 0.3337, 0.5519], ["C", 0.6666, 0.6683, 0.5523], ["C", 0.8331, 0.0003, 0.5533], ["C", 0.6674, 0.1668, 0.553], ["C", 0.8324, 0.5015, 0.5513], ["C", 0.999, 0.8339, 0.5519], ["C", 0.9997, 0.3332, 0.5517], ["Si", 0.1664, 0.6663, 0.5124], ["Si", 0.3338, 0.0004, 0.5128], ["Si", 0.1665, 0.1664, 0.5131], ["Si", 0.3333, 0.4998, 0.5129], ["Si", 0.4998, 0.8331, 0.513], ["Si", 0.4995, 0.3332, 0.5129], ["Si", 0.6667, 0.6671, 0.5132], ["Si", 0.8334, 0.0, 0.5134], ["Si", 0.667, 0.1667, 0.5133], ["Si", 0.833, 0.5004, 0.5127], ["Si", 0.9992, 0.8333, 0.5129], ["Si", 0.9997, 0.3329, 0.5129], ["C", 0.1667, 0.5, 0.5], ["C", 0.3333, 0.8333, 0.5], ["C", 0.1667, 1.0, 0.5], ["C", 0.3333, 0.3333, 0.5], ["C", 0.5, 0.6667, 0.5], ["C", 0.5, 0.1667, 0.5], ["C", 0.6667, 0.5, 0.5], ["C", 0.8333, 0.8333, 0.5], ["C", 0.6667, 1.0, 0.5], ["C", 0.8333, 0.3333, 0.5], ["C", 0.0, 0.6667, 0.5], ["C", 0.0, 0.1667, 0.5], ["Si", 0.1667, 0.5, 0.4609], ["Si", 0.3333, 0.8333, 0.4609], ["Si", 0.1667, 1.0, 0.4609], ["Si", 0.3333, 0.3333, 0.4609], ["Si", 0.5, 0.6667, 0.4609], ["Si", 0.5, 0.1667, 0.4609], ["Si", 0.6667, 0.5, 0.4609], ["Si", 0.8333, 0.8333, 0.4609], ["Si", 0.6667, 1.0, 0.4609], ["Si", 0.8333, 0.3333, 0.4609], ["Si", 0.0, 0.6667, 0.4609], ["Si", 0.0, 0.1667, 0.4609], ["C", 0.1667, 0.6667, 0.4479], ["C", 0.3333, 0.0, 0.4479], ["C", 0.1667, 0.1667, 0.4479], ["C", 0.3333, 0.5, 0.4479], ["C", 0.5, 0.8333, 0.4479], ["C", 0.5, 0.3333, 0.4479], ["C", 0.6667, 0.6667, 0.4479], ["C", 0.8333, 0.0, 0.4479], ["C", 0.6667, 0.1667, 0.4479], ["C", 0.8333, 0.5, 0.4479], ["C", 0.0, 0.8333, 0.4479], ["C", 0.0, 0.3333, 0.4479], ["Si", 0.1667, 0.6667, 0.409], ["Si", 0.3333, 0.0, 0.409], ["Si", 0.1667, 0.1667, 0.409], ["Si", 0.3333, 0.5, 0.409], ["Si", 0.5, 0.8333, 0.409], ["Si", 0.5, 0.3333, 0.409], ["Si", 0.6667, 0.6667, 0.409], ["Si", 0.8333, 0.0, 0.409], ["Si", 0.6667, 0.1667, 0.409], ["Si", 0.8333, 0.5, 0.409], ["Si", 0.0, 0.8333, 0.409], ["Si", 0.0, 0.3333, 0.409], ["C", 1.0, 0.5, 0.3962], ["C", 0.1667, 0.8333, 0.3962], ["C", 0.0, 0.0, 0.3962], ["C", 0.1667, 0.3333, 0.3962], ["C", 0.3333, 0.6667, 0.3962], ["C", 0.3333, 0.1667, 0.3962], ["C", 0.5, 0.5, 0.3962], ["C", 0.6667, 0.8333, 0.3962], ["C", 0.5, 1.0, 0.3962], ["C", 0.6667, 0.3333, 0.3962], ["C", 0.8333, 0.6667, 0.3962], ["C", 0.8333, 0.1667, 0.3962], ["Si", 1.0, 0.5, 0.3572], ["Si", 0.1667, 0.8333, 0.3572], ["Si", 0.0, 0.0, 0.3572], ["Si", 0.1667, 0.3333, 0.3572], ["Si", 0.3333, 0.6667, 0.3572], ["Si", 0.3333, 0.1667, 0.3572], ["Si", 0.5, 0.5, 0.3572], ["Si", 0.6667, 0.8333, 0.3572], ["Si", 0.5, 1.0, 0.3572], ["Si", 0.6667, 0.3333, 0.3572], ["Si", 0.8333, 0.6667, 0.3572], ["Si", 0.8333, 0.1667, 0.3572], ["C", 0.1667, 0.6667, 0.3442], ["C", 0.3333, 0.0, 0.3442], ["C", 0.1667, 0.1667, 0.3442], ["C", 0.3333, 0.5, 0.3442], ["C", 0.5, 0.8333, 0.3442], ["C", 0.5, 0.3333, 0.3442], ["C", 0.6667, 0.6667, 0.3442], ["C", 0.8333, 0.0, 0.3442], ["C", 0.6667, 0.1667, 0.3442], ["C", 0.8333, 0.5, 0.3442], ["C", 0.0, 0.8333, 0.3442], ["C", 0.0, 0.3333, 0.3442], ["H", 0.1667, 0.6667, 0.3221], ["H", 0.3333, 0.0, 0.3221], ["H", 0.1667, 0.1667, 0.3221], ["H", 0.3333, 0.5, 0.3221], ["H", 0.5, 0.8333, 0.3221], ["H", 0.5, 0.3333, 0.3221], ["H", 0.6667, 0.6667, 0.3221], ["H", 0.8333, 0.0, 0.3221], ["H", 0.6667, 0.1667, 0.3221], ["H", 0.8333, 0.5, 0.3221], ["H", 0.0, 0.8333, 0.3221], ["H", 0.0, 0.3333, 0.3221], ["Si", 0.9938, 0.4946, 0.9988], ["Si", 0.1652, 0.8399, 0.9995], ["Si", 0.9997, 0.001, 0.0006], ["Si", 0.1642, 0.3311, 0.9999], ["Si", 0.3295, 0.6644, 0.9967], ["Si", 0.3361, 0.1705, 0.0019], ["Si", 0.5039, 0.5021, 0.999], ["Si", 0.6677, 0.8292, 0.9993], ["Si", 0.4989, 0.9986, 0.0003], ["Si", 0.6658, 0.332, 0.0013], ["Si", 0.8357, 0.6661, 0.9998], ["Si", 0.831, 0.1616, 0.0016], ["C", 0.1634, 0.6669, 0.0105], ["C", 0.3338, 0.0011, 0.0134], ["C", 0.1669, 0.1669, 0.0134], ["C", 0.3335, 0.4997, 0.0112], ["C", 0.499, 0.8301, 0.0113], ["C", 0.5016, 0.3362, 0.0133], ["C", 0.6682, 0.6655, 0.0129], ["C", 0.8317, 0.9966, 0.0131], ["C", 0.6659, 0.1648, 0.0136], ["C", 0.8328, 0.4991, 0.013], ["C", 0.9988, 0.8342, 0.0131], ["C", 0.9984, 0.3317, 0.0129], ["Si", 0.1659, 0.6666, 0.0507], ["Si", 0.3332, 0.9998, 0.052], ["Si", 0.1667, 0.1667, 0.0521], ["Si", 0.3336, 0.5002, 0.051], ["Si", 0.4996, 0.8322, 0.051], ["Si", 0.5004, 0.3344, 0.0521], ["Si", 0.6668, 0.6663, 0.0517], ["Si", 0.8328, 0.9988, 0.052], ["Si", 0.6665, 0.1662, 0.0522], ["Si", 0.8335, 0.5, 0.0518], ["Si", 0.9996, 0.8334, 0.0518], ["Si", 0.9998, 0.3334, 0.0518], ["C", 0.1667, 0.5, 0.0647], ["C", 0.3333, 0.8333, 0.0647], ["C", 0.1667, 1.0, 0.0647], ["C", 0.3333, 0.3333, 0.0647], ["C", 0.5, 0.6667, 0.0647], ["C", 0.5, 0.1667, 0.0647], ["C", 0.6667, 0.5, 0.0647], ["C", 0.8333, 0.8333, 0.0647], ["C", 0.6667, 1.0, 0.0647], ["C", 0.8333, 0.3333, 0.0647], ["C", 0.0, 0.6667, 0.0647], ["C", 0.0, 0.1667, 0.0647], ["Si", 0.1667, 0.5, 0.1038], ["Si", 0.3333, 0.8333, 0.1038], ["Si", 0.1667, 1.0, 0.1038], ["Si", 0.3333, 0.3333, 0.1038], ["Si", 0.5, 0.6667, 0.1038], ["Si", 0.5, 0.1667, 0.1038], ["Si", 0.6667, 0.5, 0.1038], ["Si", 0.8333, 0.8333, 0.1038], ["Si", 0.6667, 1.0, 0.1038], ["Si", 0.8333, 0.3333, 0.1038], ["Si", 0.0, 0.6667, 0.1038], ["Si", 0.0, 0.1667, 0.1038], ["C", 0.1667, 0.6667, 0.1168], ["C", 0.3333, 0.0, 0.1168], ["C", 0.1667, 0.1667, 0.1168], ["C", 0.3333, 0.5, 0.1168], ["C", 0.5, 0.8333, 0.1168], ["C", 0.5, 0.3333, 0.1168], ["C", 0.6667, 0.6667, 0.1168], ["C", 0.8333, 0.0, 0.1168], ["C", 0.6667, 0.1667, 0.1168], ["C", 0.8333, 0.5, 0.1168], ["C", 0.0, 0.8333, 0.1168], ["C", 0.0, 0.3333, 0.1168], ["Si", 0.1667, 0.6667, 0.1557], ["Si", 0.3333, 0.0, 0.1557], ["Si", 0.1667, 0.1667, 0.1557], ["Si", 0.3333, 0.5, 0.1557], ["Si", 0.5, 0.8333, 0.1557], ["Si", 0.5, 0.3333, 0.1557], ["Si", 0.6667, 0.6667, 0.1557], ["Si", 0.8333, 0.0, 0.1557], ["Si", 0.6667, 0.1667, 0.1557], ["Si", 0.8333, 0.5, 0.1557], ["Si", 0.0, 0.8333, 0.1557], ["Si", 0.0, 0.3333, 0.1557], ["C", 1.0, 0.5, 0.1685], ["C", 0.1667, 0.8333, 0.1685], ["C", 0.0, 0.0, 0.1685], ["C", 0.1667, 0.3333, 0.1685], ["C", 0.3333, 0.6667, 0.1685], ["C", 0.3333, 0.1667, 0.1685], ["C", 0.5, 0.5, 0.1685], ["C", 0.6667, 0.8333, 0.1685], ["C", 0.5, 1.0, 0.1685], ["C", 0.6667, 0.3333, 0.1685], ["C", 0.8333, 0.6667, 0.1685], ["C", 0.8333, 0.1667, 0.1685], ["Si", 1.0, 0.5, 0.2075], ["Si", 0.1667, 0.8333, 0.2075], ["Si", 0.0, 0.0, 0.2075], ["Si", 0.1667, 0.3333, 0.2075], ["Si", 0.3333, 0.6667, 0.2075], ["Si", 0.3333, 0.1667, 0.2075], ["Si", 0.5, 0.5, 0.2075], ["Si", 0.6667, 0.8333, 0.2075], ["Si", 0.5, 1.0, 0.2075], ["Si", 0.6667, 0.3333, 0.2075], ["Si", 0.8333, 0.6667, 0.2075], ["Si", 0.8333, 0.1667, 0.2075], ["C", 0.1667, 0.6667, 0.2205], ["C", 0.3333, 0.0, 0.2205], ["C", 0.1667, 0.1667, 0.2205], ["C", 0.3333, 0.5, 0.2205], ["C", 0.5, 0.8333, 0.2205], ["C", 0.5, 0.3333, 0.2205], ["C", 0.6667, 0.6667, 0.2205], ["C", 0.8333, 0.0, 0.2205], ["C", 0.6667, 0.1667, 0.2205], ["C", 0.8333, 0.5, 0.2205], ["C", 0.0, 0.8333, 0.2205], ["C", 0.0, 0.3333, 0.2205], ["H", 0.1667, 0.6667, 0.2426], ["H", 0.3333, 0.0, 0.2426], ["H", 0.1667, 0.1667, 0.2426], ["H", 0.3333, 0.5, 0.2426], ["H", 0.5, 0.8333, 0.2426], ["H", 0.5, 0.3333, 0.2426], ["H", 0.6667, 0.6667, 0.2426], ["H", 0.8333, 0.0, 0.2426], ["H", 0.6667, 0.1667, 0.2426], ["H", 0.8333, 0.5, 0.2426], ["H", 0.0, 0.8333, 0.2426], ["H", 0.0, 0.3333, 0.2426], ["O", 0.8528, 0.1781, 0.6005], ["Sr", 0.603, 0.6382, 0.8084], ["O", 0.7233, 0.1954, 0.7748], ["Ga", 0.0094, 0.3493, 0.6141], ["O", 0.1211, 0.125, 0.9206], ["O", 0.396, 0.2179, 0.8488], ["Sr", 0.8348, 0.9927, 0.6374], ["Ga", 0.8217, 0.6709, 0.8771], ["O", 0.0402, 0.4724, 0.7885], ["Ga", 0.4852, 0.8244, 0.6137], ["Sr", 0.2332, 0.0786, 0.7439], ["O", 0.0094, 0.0169, 0.9666], ["Ga", 0.8195, 0.3039, 0.9479], ["Ga", 0.353, 0.5279, 0.7186], ["O", 0.9723, 0.4754, 0.9647], ["Sr", 0.1277, 0.6724, 0.6347], ["O", 0.5786, 0.3909, 0.7901], ["Ga", 0.4925, 0.1528, 0.9466], ["Sr", 0.9429, 0.3129, 0.7462], ["Ga", 0.4873, 0.7979, 0.7547], ["O", 0.3294, 0.1559, 0.5991], ["O", 0.4712, 0.7375, 0.8512], ["O", 0.3325, 0.0436, 0.9233], ["Ga", 0.6921, 0.6661, 0.9479], ["O", 0.3421, 0.6655, 0.7761], ["Ga", 0.8197, 0.2264, 0.6866], ["O", 0.3176, 0.6563, 0.9632], ["O", 0.6789, 0.1205, 0.6614], ["O", 0.6565, 0.8399, 0.6001], ["Sr", 0.3297, 0.4695, 0.9329], ["O", 0.9489, 0.1568, 0.6842], ["Sr", 0.4847, 0.9124, 0.6882], ["O", 0.1618, 0.8646, 0.9659], ["Ga", 0.0654, 0.5886, 0.7112], ["O", 0.0817, 0.4282, 0.6469], ["O", 0.0076, 0.9988, 0.6001], ["O", 0.1968, 0.8008, 0.8016], ["O", 0.9543, 0.1559, 0.7921], ["O", 0.1102, 0.1769, 0.8461], ["O", 0.4408, 0.7715, 0.6491], ["O", 0.6536, 0.1982, 0.9247], ["O", 0.5165, 0.2439, 0.7352], ["O", 0.5219, 0.5142, 0.9646], ["O", 0.6615, 0.32, 0.9675], ["O", 0.4369, 0.9516, 0.7551], ["Sr", 0.144, 0.6858, 0.9356], ["Sr", 0.0172, 0.9201, 0.8111], ["Ga", 0.1357, 0.2303, 0.699], ["O", 0.8785, 0.8258, 0.6768], ["Sr", 0.3377, 0.4812, 0.6383], ["O", 0.3274, 0.665, 0.5982], ["Sr", 0.804, 0.405, 0.8065], ["O", 0.6182, 0.4492, 0.649], ["Ga", 0.4079, 0.8094, 0.8823], ["O", 0.8881, 0.415, 0.7016], ["O", 0.3025, 0.4012, 0.689], ["O", 0.869, 0.5294, 0.8792], ["O", 0.9383, 0.2708, 0.9213], ["O", 0.9053, 0.3138, 0.841], ["O", 0.197, 0.9519, 0.6474], ["O", 0.7086, 0.107, 0.719], ["Ga", 0.6675, 0.5082, 0.6141], ["Ga", 0.1853, 0.0376, 0.947], ["O", 0.8552, 0.6612, 0.7975], ["O", 0.165, 0.338, 0.5986], ["Ga", 0.0744, 0.8962, 0.6777], ["O", 0.0437, 0.656, 0.7465], ["O", 0.4981, 0.0037, 0.9667], ["O", 0.6661, 0.3455, 0.598], ["O", 0.7785, 0.9886, 0.8284], ["Ga", 0.5654, 0.4188, 0.752], ["O", 0.3177, 0.0948, 0.7927], ["Sr", 0.8548, 0.9493, 0.7238], ["O", 0.6719, 0.8786, 0.7692], ["Sr", 0.2117, 0.385, 0.78], ["O", 0.1595, 0.065, 0.6973], ["O", 0.1651, 0.8334, 0.5966], ["O", 0.5035, 0.5031, 0.5987], ["Sr", 0.7638, 0.5638, 0.6879], ["O", 0.7351, 0.5759, 0.739], ["O", 0.6631, 0.6333, 0.8554], ["Ga", 0.3766, 0.9561, 0.7937], ["O", 0.0992, 0.7314, 0.6863], ["O", 0.7002, 0.6708, 0.9094], ["O", 0.4147, 0.4547, 0.7475], ["O", 0.4669, 0.7184, 0.9071], ["O", 0.1541, 0.3218, 0.9662], ["Ga", 0.5322, 0.6322, 0.8802], ["O", 0.6777, 0.8189, 0.9652], ["Ga", 0.1605, 0.6533, 0.7763], ["Sr", 0.7738, 0.275, 0.8829], ["Sr", 0.5268, 0.1833, 0.6334], ["O", 0.9869, 0.8915, 0.7564], ["O", 0.8402, 0.6664, 0.966], ["Sr", 0.2045, 0.0231, 0.8813], ["O", 0.8292, 0.1516, 0.9673], ["Ga", 0.0122, 0.1775, 0.9436], ["O", 0.8277, 0.6633, 0.5993], ["O", 0.228, 0.7754, 0.8852], ["O", 0.1781, 0.5207, 0.7259], ["O", 0.3626, 0.4053, 0.8174], ["O", 0.9962, 0.4983, 0.5972], ["Ga", 0.1683, 0.9917, 0.6126], ["O", 0.3626, 0.4499, 0.8819], ["O", 0.4962, 0.9912, 0.5993], ["O", 0.0963, 0.2119, 0.7367], ["O", 0.346, 0.1806, 0.9677], ["O", 0.9866, 0.8178, 0.8595], ["O", 0.5433, 0.9923, 0.8115], ["Ga", 0.8987, 0.696, 0.7606], ["Ga", 0.5981, 0.1367, 0.7453], ["Ga", 0.7437, 0.0438, 0.7912], ["O", 0.5742, 0.9955, 0.8768], ["Ga", 0.9579, 0.1858, 0.8307], ["O", 0.486, 0.7312, 0.7191], ["Sr", 0.074, 0.6403, 0.8489], ["Ga", 0.5983, 0.9328, 0.843], ["Sr", 0.6305, 0.9539, 0.9319], ["Ga", 0.4232, 0.2656, 0.8119], ["Ga", 0.3001, 0.3282, 0.8529]]}, "definitions": "The barrier for holes is the channel's valence edge less the insulator's, and that for electrons is the insulator's conduction edge less the channel's. By our own rule, the glass's valence edge passes over one filled level for every 20 anions, which in oxides usually puts it 0.2 to 0.7 eV under the highest, and with nitrogen can put it further. Its conduction edge passes over up to as many empty levels that are spread over fewer than ten atoms.", "run_times": ["r²SCAN and HSE06 on the channel's crystal (8 atoms): 8 s on 16 vCPUs (Intel Xeon).", "melt, quench and vibrations of the glass with PET-MAD, 6 runs (115 atoms): 1,985 to 2,246 s each on 4 vCPUs (AMD EPYC).", "r²SCAN relaxation of the glass in the DFT code, 6 runs (115 atoms): 296 to 980 s each on 16 vCPUs (AMD EPYC, Intel Xeon).", "levels of the glass in the DFT code, once with HSE06 and twice with dielectric-dependent PBE0, 6 runs (115 atoms): 406 to 691 s each on 16 vCPUs (AMD EPYC, Intel Xeon).", "melt and quench of the insulator on the channel with PET-MAD, 10 runs (288 atoms): 1,038 to 6,557 s each on 16 vCPUs (AMD EPYC).", "r²SCAN relaxation of the stack in the DFT code, 10 runs (384 atoms): 240 to 430 s each on 16 vCPUs (AMD EPYC)."]}